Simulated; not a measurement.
{"formula": "Al2V2O7", "space_group": "C2/c", "property": "band gap", "method": {"name": "HSE06, without phonons or spin–orbit coupling", "program": "dft", "known_error": "In our tests on seven magnetic oxides of Ti or V, HSE06's gap was 0.9 to 2.2 eV wider than the measured one."}, "notes": ["The least direct gap is taken within one spin.", "HSE06's band edges were sought on its k-mesh, at points where the ground state's bands lie at or near their edges, and where its own levels pointed to a narrower gap. So a place that symmetry doesn't fix is usually taken from those bands, and is only rough.", "Excitations within a partly filled d shell can absorb light far below this gap.", "Coordinates of k are in the reciprocal axes of the conventional cell.", "The remaining notes are on the crystal's structure and ground state.", "r²SCAN+U can choose the wrong magnetic order, or give one to a crystal that really has none.", "A U can give moments to a compound with one d electron that really has none, as it does the metal SrVO₃, and VO₂, whose ions really pair."], "caution": "The crystal's structure or ground state is in some doubt; see the notes after the results.", "structure": {"cell": {"a": 6.485, "b": 8.013, "c": 10.089, "beta": 106.77}, "sites": [["Al", "8f", 0.0521, 0.1713, 0.4861], ["V", "8f", 0.2353, 0.4753, 0.1984], ["O", "4e", 0, 0.5093, 0.25], ["O", "8f", 0.0496, 0.0282, 0.6267], ["O", "8f", 0.1686, 0.2943, 0.106], ["O", "8f", 0.2243, 0.3368, 0.5904]], "relaxed_in": "r²SCAN+U (U = 1 eV on V)", "starting_structure": "a calculated one from the Alexandria database"}, "values": {"band_gap_eV": 2.52, "gap_type": "indirect", "valence_top_at": "zone-boundary point k = (0, 1, 0)", "conduction_bottom_at": "near k = (0, 0.42, 0)", "least_direct_gap_eV": 2.58, "least_direct_gap_at": "near k = (0, 0.72, 0)", "sizes_of_the_largest_moments_within_atomic_spheres_μB": {"V": 0.74}}, "ground_state": {"method": "r²SCAN+U", "program": "dft", "energy_above_hull_meV_per_atom": 80, "band_gap_eV": 0.95, "magnetic_order": "ferromagnetic", "kind_of_order_is_decided_in_this_method": false}, "notes_on_the_results": {"notes": ["Both edges belong to the majority spin.", "The remaining notes are on the crystal's structure and ground state.", "The magnetic order is undecided, since the lowest states are too close to rank with confidence.", "The gap depends on the order: in r²SCAN+U and on the same k-points, another state, with opposed spins and no net moment, has a gap that is 0.19 eV wider."]}, "run_times": {"this_property": ["HSE06 single point with band energies (22 atoms, 30 k-points, bands at 4 k-points, spin-polarised): 3.5 min on 16 vCPUs (AMD EPYC)."]}}